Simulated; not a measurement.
{"defect": "a dangling bond on O, backed by one Ge", "passivant": "F in place of the O", "place": "5.0 Å into the amorphous GeO₂ from interface 2, Ge(001) under GeO₂", "stack": "GeO₂ on Ge(001)", "series": ["one dangling bond's passivants (at H106, a dangling bond on O, backed by one Ge) in a stack of GeO₂ on Ge(001), by the passivant"], "model": "The clean cell has 193 atoms and is 11.4 × 11.4 Å in the plane. It repeats 18 Å of Ge and 11 Å of amorphous GeO₂, with no vacuum. In the plane the Ge has r²SCAN's lattice constant (a = 5.677 Å). The film is one small, fully bonded network of about 3.6 g/cm³, which stands in for the glass. The channel's atoms with one, two and three bonds to O number 4, 4 and 0 at interface 1, and 1, 4 and 3 at interface 2. The cell is one of 48 networks that were annealed by switching bonds under a model of springs, with six H atoms on chosen sorts of site. The learned potential PET-MAD relaxed the lowest, and r²SCAN chose among eight for a low energy, a clean gap, a small field in the channel and a usual density. The cell was aged until 47 anneals and pushes with PET-MAD proposed nothing that r²SCAN put 0.01 eV lower. r²SCAN then relaxed its atoms and its period. A real interface has many local structures, and this is only one.", "method": "Plane-wave PAW DFT in our DFT code, with waves that fade out about a cutoff of 510 eV and end at 561, the one k-point (¼, ¼, ¼) and 0.01 eV of Gaussian smearing. The meta-GGA r²SCAN and the screened hybrid HSE06 each relaxed all the atoms, at a fixed lattice. The learned potential PET-MAD, which knows no charge, relaxed 11 starts of the bare defect and 11 with the passivant, and proposed their forms. Rough neutral single points, and then the relaxed states' orbitals, suggested which charges could be stable with the Fermi level between about -1.6 and 1.9 eV on HSE06's scale below. No charge past ±4 was tried, nor past ±2 in a cell that differs from the clean one only by an O atom or an added H. r²SCAN relaxed the likeliest forms, and any that were built by rule, with the charge +1, 0 or −1 when bare and 0 with the passivant. HSE06 relaxed the lowest of them, and further starts. Each charge's lowest state was then solved again with a free spin and a search for lower electronic states. A charge counts only if it stays at the defect, and its periodic images are removed by this study's own solution of Komsa and Pasquarello's model for layered dielectrics. The single points are only of the charges that HSE06 holds. So small a cell can't show a shallow level. A layer's band edges are calculated apart, in the same functional on a k-mesh, and lined up by the potential at its inner atoms. They are the bulk material's, and lack a thin layer's confinement, though a monolayer's are those of the lone sheet. A crystal's have r²SCAN's shift from spin–orbit coupling, which nothing else has, and a glass's lie in the tails of its bands. No energy has vibrations or temperature.", "known_errors": "Against 10 measured activation energies of H₂'s reaction with dangling bonds and of the H's loss, with zero-point terms, HSE06 was 0.35 eV off on average (16% of their size). That missed our marks, but beat predicting no change between like cases. The others' mean misses were: HISS 0.36 eV (17%), r²SCAN 0.39 eV (18%). At the Si and Ge of a channel, its barriers counted from H₂ in the gas were on average 0.33 eV too low (21%), and its energies to free an H atom 0.48 eV too high (18%). Some of the measured barriers count from H₂ dissolved in the oxide, which could move that first error by 0.1 eV (6%) either way. Those are all in Si, SiGe, SiC or SiO₂, and no other material's, passivant's or step's energy was checked. r²SCAN's anharmonic X–H stretches were on average 2.6% from 12 measured ones, some of them on free surfaces. That failed our check, as it did no better between like cases than predicting no change. Against 10 measured levels of dangling bonds at Si and SiC under SiO₂, HSE06 was 0.58 eV off on average (28% of the gap). That failed our check, as it did no better between like cases than predicting no change. On Si its +1/0 levels were on average 0.31 eV too low (28%), and its 0/−1 levels 0.13 eV too high (12%). On SiC those of a C adatom over a second-layer C, which may not be the measured centre, were 2.01 eV too high (62%). Against 46 measured levels of main-group defects in bulk crystals, placed in the middle of such stacks' channels, HSE06 gave a value for 43, and was 0.13 eV off on average (7% of the gap). That missed our marks, but beat predicting no change between like cases. Against 24 measured levels of transition metals placed likewise, HSE06 was 0.18 eV off on average (13% of the gap). That passed our check. Against 9 measured levels in insulators, which are less surely assigned, HSE06 gave a value for 7, and was 0.54 eV off on average (8% of the insulator's calculated gap), mostly too low. That missed our marks, but beat predicting no change between like cases. Against 36 measured valence offsets at insulators, HSE06 was 0.73 eV off on average (36% of their size), mostly too low. That missed our marks, but beat predicting no change between like cases. HSE06's isotropic hyperfine couplings were a median of 22% from 9 measured ones. That missed our marks, but beat predicting no change between like cases. This stack's HSE06 barrier for holes from Ge into amorphous GeO₂, as a mean over its interfaces, is 0.64 eV (16%) under the median of 3 laboratories' measurements, which span 0.9 eV. A 4×4 k-mesh moved r²SCAN's formation energies of seven defects by up to 0.03 eV (about 1%) in a stack on Si that is 12 Å wide, and a Si vacancy's by 0.18 eV (about 5%) in one of 11 Å. The search for forms had one round unless the method says two, and it can miss a lower one, above all in a glass. After one round, a harder search put some charge over 0.1 eV lower in r²SCAN in 18 of 70 random defects, by 0.55 eV on average (19% of those formation energies) and up to 1.3. After two, a third round did so in 8 of 50 others, by 0.47 eV on average (23% of those formation energies) and up to 1.0. A state with fewer than two unpaired electrons had our DFT code's light search for lower electronic states, and its standard one lowered none of 180 such states. In 139 defects, VASP's r²SCAN levels on the same structures differed by 0.02 eV on average (0.8% of the first layer's HSE06 gap). In 73 cases drawn at random, a wider search from another seed found a passivated form over 0.1 eV lower in r²SCAN for 21, by up to 3.44 eV (74% of its binding energy). In 69 cases, VASP's r²SCAN binding energy on the same structures differed by 0.03 eV on average (0.5%).", "notes": ["Bare: The defect may have further levels in its own layer's wider gap, since a charge whose orbital lies in the bands of Ge can't be kept on it here.", "Bare: At a level outside the gap of Ge, one of the two charges would in time give its carrier to those bands. It stays at the defect here, since this thin cell's gap is wider or its own atoms hold it.", "With the passivant: No other charge was run, as no form had an orbital at the defect that could take one in that range. This cell can't show a shallow level.", "With the passivant: The defect may have further levels in its own layer's wider gap, since a charge whose orbital lies in the bands of Ge can't be kept on it here."], "conventions": "Edges, levels and orbitals count from each functional's own valence edge of Ge, where that layer comes nearest to the bare defect. A built-in field makes that edge vary with depth, which moves any energy that changes the charge. A binding energy is what it takes to remove the passivant, and a reaction energy is negative where passivation gives energy off. An energy at an edge or at mid-gap has the Fermi level there in Ge, and each defect in its lowest held charge. Atoms keep their numbers in the clean stack, added ones follow those, and z runs across the layers. Each near atom is at its periodic image nearest the defect, so a bond may cross the cell's edge. An IAO charge is an atom's charge in our DFT code's intrinsic atomic orbitals.", "band_edges_eV": {"HSE06": {"Ge": {"valence": 0.0, "conduction": 0.67}, "amorphous GeO₂": {"valence": -3.32, "conduction": 1.87}}, "HISS": {"Ge": {"valence": 0.0, "conduction": 0.93}, "amorphous GeO₂": {"valence": -3.81, "conduction": 2.48}}, "TASK": {"Ge": {"valence": 0.0, "conduction": 0.73}, "amorphous GeO₂": {"valence": -2.91, "conduction": 2.33}}, "r²SCAN": {"Ge": {"valence": 0.0, "conduction": 0.26}, "amorphous GeO₂": {"valence": -2.63, "conduction": 1.31}}, "G₀W₀ from HSE06, in the bulk crystal, on HSE06's scale, with no like correction to the defect's levels": {"known_error": "G₀W₀'s edges aren't shown to be better than the hybrids'.", "Ge": {"valence": -0.51, "conduction": 0.27}}}, "reaction_energy_at_mid-gap_eV": {"exchanging atoms with F₂ molecules and O₂ molecules": {"HSE06": -3.18, "HISS": -3.4, "r²SCAN": -3.02}}, "effect on the gap of Ge": {"bare, it has the charge −1 across the gap, as a fixed charge or an ionised acceptor; with the passivant, it is neutral across the gap": ["HSE06", "r²SCAN"], "bare, it has a deep level in the gap; with the passivant, it is neutral across the gap": ["HISS"]}, "lowest_held_charges_as_the_Fermi_level_rises_through_that_gap": {"bare": {"HSE06": ["−1"], "HISS": ["0", "−1"], "TASK": ["−1"], "r²SCAN": ["−1"]}, "passivated": {"HSE06": ["0"], "HISS": ["0"], "r²SCAN": ["0"]}}, "charge_transition_levels_eV": {"bare": {"0/−1": {"HSE06": -0.09, "HISS": 0.22, "TASK": -0.51}}, "passivated": "No deep level was found."}, "agreement_of_the_functionals": {"all_give_the_reaction_with_the_elements_one_sign": true, "all_give_one_effect_on_the_gap": false}, "bare_at_mid-gap_in_HSE06": [{"charge": "−1", "net_spin_moment_mu_B": 0, "atoms": [{"atom": "O105", "bonds_angstrom": {"Ge107": 1.652}, "iao_charge": -0.94, "iao_charge_in_the_clean_stack": -0.81}], "largest_move_of_a_host_atom_angstrom": {"within 5 Å": 0.27, "beyond": 0.15}, "localised_orbitals": [{"eV": -2.16, "spin": "both", "filling": 1.0, "share_on_the_near_atoms": 0.6, "largest_shares": {"O105": 0.32, "O189": 0.09, "O140": 0.06, "Ge107": 0.06}}, {"eV": -0.59, "spin": "both", "filling": 1.0, "share_on_the_near_atoms": 0.97, "largest_shares": {"O105": 0.85}}, {"eV": -0.47, "spin": "both", "filling": 1.0, "share_on_the_near_atoms": 0.98, "largest_shares": {"O105": 0.84}}], "included_correction_for_periodic_images_eV": 0.15}], "passivated_in_HSE06": [{"charge": "0", "net_spin_moment_mu_B": 0, "atoms": [{"atom": "F194", "bonds_angstrom": {"Ge107": 1.704}, "iao_charge": -0.52}], "new_bonds_angstrom": {"Ge107–F194": 1.7}, "largest_move_of_a_host_atom_angstrom": {"within 5 Å": 0.09, "beyond": 0.04}, "included_correction_for_periodic_images_eV": 0.0, "near_atoms_angstrom": {"F194": [0.0, 0.0, 0.0], "Ge107": [-1.29, -0.69, 0.88], "O180": [-0.53, -1.4, 2.26], "O140": [-2.38, 0.62, 1.12], "O189": [-2.04, -1.93, -0.08], "O135": [-0.39, -1.31, -2.69], "O155": [2.53, 0.59, -1.61], "O136": [1.37, 3.27, 0.18], "O190": [-1.6, 3.36, 0.09], "O144": [0.53, 1.27, -3.51], "Ge112": [3.26, -0.99, -1.66], "Ge115": [-0.7, 0.06, -3.73], "O151": [1.72, -3.43, 0.39], "O157": [3.67, -1.38, -0.03], "Ge118": [0.67, -2.68, -2.85], "O139": [2.29, -2.23, -2.42], "Ge119": [2.18, 1.51, -3.05]}}], "run_times": ["r²SCAN relaxation in our DFT code, 7 runs (192 to 193 atoms): 119 to 794 s each on 16 vCPUs (AMD EPYC, Intel Xeon).", "search of the defect's forms with the learned potential PET-MAD, 2 runs (192 atoms): 94 to 98 s each on 16 vCPUs (AMD EPYC, Intel Xeon).", "r²SCAN single point with a search for lower states in our DFT code, 3 runs (192 to 193 atoms): 159 to 229 s each on 16 vCPUs (AMD EPYC, Intel Xeon).", "r²SCAN rough single points on the proposed forms in our DFT code, 2 runs (192 atoms): 84 to 194 s each on 16 vCPUs (Intel Xeon, Intel Xeon 6975P-C).", "HSE06 relaxation in our DFT code (193 atoms): 317 s on 32 vCPUs (AMD EPYC).", "HSE06 single point with a search for lower states in our DFT code, 3 runs (192 to 193 atoms): 42 to 72 s each on one H200.", "HSE06 relaxation in our DFT code, 3 runs (192 atoms): 21 to 55 s each on one H200.", "HISS single point with a search for lower states in our DFT code, 3 runs (192 to 193 atoms): 59 to 100 s each on one H200.", "TASK single point with a search for lower states in our DFT code, 3 runs (192 to 193 atoms): 150 to 968 s each on 16 vCPUs (AMD EPYC, Intel Xeon).", "r²SCAN relaxation in our DFT code (192 atoms): 10 s on one H100.", "r²SCAN single point with a search for lower states in our DFT code (192 atoms): 13 s on one H100.", "HSE06 relaxation in our DFT code (192 atoms): 17 s on one H100.", "HSE06 single point with a search for lower states in our DFT code (192 atoms): 43 s on one H100.", "HISS single point with a search for lower states in our DFT code (192 atoms): 59 s on one H100."]}